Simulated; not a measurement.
{"material": "amorphous C₈₇N₇Si₆ at 2.672 g/cm³", "family": "covalent amorphous films", "design": {"base": "C", "second": "N", "second_percent": 7, "third": "Si", "third_percent": 6, "fourth": null, "fourth_percent": 0, "packing": 79}, "nominal_atomic_percent": {"C": 87.0, "N": 7.0, "Si": 6.0}, "method": "One cell of this glass, which learned potentials quenched from the melt and DFT then relaxed. One cell's values scatter about the glass's. Springs hindered gas molecules from forming while it was hot, and where there is Si they also hinder any O from bonding to C or H. The density is an input. So fast a quench leaves far more dangling bonds than a real film has, and the composition may really crystallise or unmix. VASP then calculated the cells in r²SCAN+rVV10 at one k-point, without spin. A cell counts as relaxed if no force is over 0.15 eV/Å. A learned potential proposes how the ions follow a strain or a field, and directions in which it slides are pinned. That can leave one cell's modulus a fifth too high. The moduli are Voigt's averages, an upper bound. Neighbours are counted within 0.4 Å of the sum of their covalent radii but not across four-membered rings, and their means are over the atoms other than hydrogen. The mean bond length averages each kind of bond's median, and leaves out bonds to hydrogen. The formation energy is from the elements' crystals and molecules, whose runs had their own cutoff and k-meshes, with no correction. The electrons' responses are plain r²SCAN's. The spectrum is of independent electrons on a finer mesh, with the empty bands raised by HSE06's shift. The index is at 633 nm, from ε∞ in a finite field, with that spectrum's dispersion. A defect's absorption can pull a cell's index below √ε∞.", "check_against_measurements": {"summary": "Against measurements on deposited films, at their measured densities, this method's mean error, and its root-mean-square error in a change, were: Young's modulus 15% high and 31% (9 cases, and 4 with no value); index 31% high and 76% (10 cases, and 7 with no value); dielectric constant κ 4% low and 23% (13 cases, and 1 with no value). Over amorphous materials of all sorts, they were 1% high and 2% for 50 bond lengths, and 1% high and 13% for 53 coordination numbers. The index did no better than predicting no change. No formation energy or thermal conductivity was compared.", "properties": {"Young's modulus": {"bar": "missed, with an error in a change of 31%, against a bar of 22% and 143% for predicting no change", "least_change_taken_as_resolved": "37%"}, "dielectric constant κ": {"bar": "missed, with an error in a change of 23%, against a bar of 15% and 40% for predicting no change", "least_change_taken_as_resolved": "27%"}, "mean bond length": {"bar": "missed, with an error in a change of 2.7% among films, against a bar of 2% and 22% for predicting no change", "least_change_taken_as_resolved": "4%"}, "mean coordination number": {"bar": "missed, with an error in a change of 13% (15% among films), against a bar of 10% and 69% for predicting no change", "least_change_taken_as_resolved": "17%"}}, "failed": {"refractive index": "an error in a change of 76%, against a bar of 3.5% and 18% for predicting no change"}}, "atoms_in_the_cell": {"C": 85, "N": 6, "Si": 6}, "density_g_per_cm3": 2.672, "youngs_modulus_gpa": 398.049, "mean_coordination": 3.278, "mean_bond_length_angstrom": 1.506, "formation_energy_ev_per_atom": 0.461, "pressure_gpa": 7.001, "bulk_modulus_gpa": 252.157, "shear_modulus_gpa": 160.905, "hse06_gap_between_levels_at_gamma_ev": 0.392, "failures": ["It gave no response to a field. The electrons didn't reach self-consistency."], "structure_from_the_learned_potential": {"cubic_cell_side_angstrom": 9.25, "positions_angstrom": {"C": [[8.196, 0.084, 8.57], [8.199, 4.037, 6.516], [5.39, 3.937, 2.559], [5.451, 5.193, 9.103], [4.264, 0.043, 1.594], [3.19, 7.03, 2.174], [0.453, 0.493, 8.797], [7.747, 6.275, 3.775], [5.716, 9.021, 1.26], [4.261, 5.901, 0.478], [4.11, 0.269, 3.047], [0.287, 8.069, 2.775], [0.508, 6.489, 0.696], [5.099, 0.279, 7.912], [1.574, 6.552, 7.916], [4.836, 1.402, 5.547], [4.589, 3.441, 3.577], [2.69, 7.544, 5.711], [1.652, 2.531, 1.225], [0.196, 3.573, 4.598], [6.444, 4.809, 2.684], [7.279, 3.722, 8.976], [6.101, 3.015, 7.121], [0.677, 1.095, 4.424], [5.218, 7.216, 6.889], [7.168, 7.504, 5.657], [7.943, 2.478, 0.242], [1.156, 0.011, 7.57], [0.678, 1.174, 2.994], [0.87, 4.721, 5.369], [2.939, 7.382, 3.451], [8.113, 7.261, 4.649], [5.766, 1.354, 8.413], [0.465, 5.61, 7.786], [2.675, 4.657, 2.066], [2.449, 6.659, 4.584], [0.043, 6.873, 1.984], [5.376, 3.123, 1.384], [7.53, 5.138, 1.797], [0.084, 4.935, 6.611], [0.736, 9.243, 2.191], [3.988, 2.61, 1.259], [1.703, 4.704, 3.152], [4.134, 5.39, 8.293], [0.372, 9.13, 5.036], [8.178, 9.212, 7.066], [2.843, 3.404, 1.374], [3.376, 5.75, 1.638], [1.708, 5.466, 4.405], [4.035, 6.609, 7.43], [2.588, 8.714, 7.888], [1.357, 0.091, 0.779], [2.683, 7.251, 7.171], [2.25, 1.232, 0.963], [9.134, 5.521, 9.123], [2.312, 8.278, 0.184], [7.054, 8.594, 6.553], [9.136, 8.138, 4.19], [5.793, 5.551, 5.059], [0.857, 2.278, 5.153], [8.102, 3.385, 5.254], [6.614, 5.492, 3.917], [3.541, 8.037, 1.119], [7.163, 1.13, 9.093], [5.754, 7.883, 0.566], [3.437, 8.673, 3.866], [5.783, 8.453, 7.226], [3.589, 1.26, 1.07], [7.237, 3.709, 7.479], [7.798, 5.008, 0.288], [0.911, 2.464, 2.485], [3.875, 0.549, 6.096], [0.239, 9.16, 6.521], [0.807, 3.607, 3.263], [8.314, 6.067, 2.51], [1.554, 7.055, 9.176], [6.904, 7.33, 9.208], [7.036, 2.511, 4.909], [3.28, 8.753, 5.283], [6.07, 6.63, 5.889], [5.795, 3.716, 0.071], [6.718, 5.934, 9.098], [5.205, 2.77, 8.276], [5.883, 2.418, 5.871], [6.839, 1.876, 3.696]], "N": [[3.696, 0.401, 7.502], [8.009, 7.955, 8.9], [1.822, 3.05, 7.909], [6.785, 0.622, 1.221], [3.44, 3.772, 6.242], [4.53, 7.304, 0.389]], "Si": [[0.584, 2.399, 8.97], [7.075, 2.124, 1.951], [1.833, 3.256, 6.222], [4.98, 1.636, 3.792], [3.499, 3.621, 7.971], [4.695, 4.102, 5.191]]}}, "structure_relaxed_by_dft": {"cubic_cell_side_angstrom": 9.25, "positions_angstrom": {"C": [[8.208, 0.092, 8.583], [8.199, 4.053, 6.507], [5.398, 3.925, 2.547], [5.467, 5.183, 9.113], [4.266, 0.042, 1.584], [3.242, 7.03, 2.184], [0.447, 0.505, 8.81], [7.706, 6.306, 3.758], [5.701, 9.009, 1.234], [4.251, 5.867, 0.468], [4.126, 0.263, 3.045], [0.306, 8.065, 2.792], [0.544, 6.45, 0.721], [5.099, 0.284, 7.91], [1.57, 6.561, 7.922], [4.84, 1.41, 5.549], [4.575, 3.438, 3.567], [2.711, 7.539, 5.726], [1.661, 2.541, 1.248], [0.183, 3.599, 4.578], [6.419, 4.836, 2.661], [7.303, 3.718, 8.971], [6.126, 2.997, 7.114], [0.624, 1.111, 4.431], [5.224, 7.224, 6.893], [7.16, 7.501, 5.654], [7.95, 2.469, 0.237], [1.157, 0.006, 7.585], [0.619, 1.194, 2.99], [0.857, 4.742, 5.369], [2.977, 7.386, 3.459], [8.105, 7.267, 4.652], [5.778, 1.348, 8.428], [0.488, 5.619, 7.788], [2.677, 4.664, 2.073], [2.487, 6.651, 4.607], [0.05, 6.871, 2.003], [5.393, 3.102, 1.37], [7.524, 5.152, 1.775], [0.084, 4.956, 6.604], [0.721, 9.249, 2.205], [3.985, 2.626, 1.225], [1.713, 4.704, 3.156], [4.152, 5.368, 8.304], [0.379, 9.125, 5.047], [8.182, 9.189, 7.07], [2.827, 3.421, 1.359], [3.409, 5.746, 1.648], [1.724, 5.47, 4.407], [4.05, 6.659, 7.523], [2.576, 8.725, 7.909], [1.344, 0.107, 0.799], [2.681, 7.277, 7.199], [2.244, 1.243, 0.988], [9.175, 5.485, 9.142], [2.29, 8.285, 0.216], [7.055, 8.589, 6.56], [9.157, 8.116, 4.208], [5.763, 5.551, 5.054], [0.786, 2.275, 5.181], [8.12, 3.395, 5.241], [6.575, 5.52, 3.896], [3.534, 8.042, 1.106], [7.178, 1.133, 9.076], [5.734, 7.874, 0.512], [3.438, 8.688, 3.867], [5.779, 8.466, 7.219], [3.59, 1.27, 1.053], [7.253, 3.711, 7.472], [7.825, 4.99, 0.288], [0.874, 2.484, 2.483], [3.865, 0.558, 6.099], [0.251, 9.122, 6.531], [0.776, 3.634, 3.237], [8.286, 6.095, 2.503], [1.543, 7.054, 9.201], [6.917, 7.328, 9.193], [7.046, 2.496, 4.9], [3.291, 8.765, 5.29], [6.058, 6.623, 5.889], [5.815, 3.71, 0.063], [6.743, 5.917, 9.118], [5.237, 2.763, 8.271], [5.902, 2.382, 5.881], [6.841, 1.894, 3.683]], "N": [[3.69, 0.418, 7.511], [8.037, 7.95, 8.953], [1.832, 3.015, 7.911], [6.774, 0.581, 1.226], [3.419, 3.784, 6.227], [4.493, 7.31, 0.295]], "Si": [[0.591, 2.406, 8.984], [7.057, 2.105, 1.932], [1.815, 3.235, 6.227], [4.96, 1.652, 3.78], [3.516, 3.589, 7.964], [4.674, 4.108, 5.173]]}}, "run_times": ["melt and quenches on learned NEPs in LAMMPS, and an anneal on PET-MAD-S 1.6, 6 runs (97 to 104 atoms): 3,740 to 4,278 s each on 4 vCPUs (Intel Xeon).", "r²SCAN+rVV10 relaxation in VASP, 4 runs (97 to 104 atoms): 305 to 844 s each on 16 vCPUs (AMD EPYC, Intel Xeon).", "a step, with no result, 3 runs: 29 to 2,908 s each on 16 vCPUs (AMD EPYC, Intel Xeon).", "r²SCAN+rVV10 elastic constants in VASP, 4 runs (97 to 104 atoms): 384 to 1,348 s each on 16 vCPUs (AMD EPYC, Intel Xeon).", "HSE06 levels in VASP, 3 runs (97 to 104 atoms): 57 to 370 s each on 16 vCPUs (AMD EPYC, Intel Xeon).", "r²SCAN optical spectrum in VASP, 3 runs (97 to 104 atoms): 265 to 391 s each on 16 vCPUs (AMD EPYC)."]}